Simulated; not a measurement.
{"formula": "POF3", "space_group": "P-3m1", "property": "effective masses", "method": {"name": "r²SCAN+rVV10 without spin–orbit coupling or phonons, as the bare bands' conductivity masses, averaged over each edge's carriers at 300 K", "program": "The DFT code and BoltzTraP2 26.3.1"}, "notes": ["A carrier's mass is the harmonic mean over directions.", "The distance to the next band is the least at one k-point, among the states within 0.1 eV of the edge.", "A density-of-states mass gives the effective density of states at 300 K, and can lie under the conductivity mass where a band isn't parabolic.", "Values are capped at 50 mₑ. A heavier mass is only rough, and the interpolation's noise can make it far too light.", "The remaining notes are on the crystal's structure and ground state.", "In a crystal of molecules, the gap in r²SCAN+rVV10 was typically 35 to 45% narrower than by G₀W₀ in our tests."], "caution": "Some of these results are doubtful; see the notes after them.", "structure": {"cell": {"a": 5.224, "c": 5.894}, "sites": [["P", "2d", "1/3", "2/3", 0.1855], ["O", "2d", "1/3", "2/3", 0.9396], ["F", "6i", 0.1826, 0.8174, 0.3008]], "relaxed_in": "r²SCAN+rVV10", "starting_structure": "a calculated one from the Alexandria database"}, "values": {"electron_mass_mₑ": 0.64, "electron_masses_by_direction_mₑ": {"in the ab plane": 0.64, "along c": 0.65}, "electron_density_of_states_mass_mₑ": 0.64, "effective_density_of_conduction_states_at_300_K_per_cm3": 1.3e+19, "conduction_bottom_at": "Γ", "distance_to_the_next_conduction_band_eV": 3.02, "hole_mass_mₑ": 38, "hole_masses_by_direction_mₑ": {"in the ab plane": 31, "along c": "over 50"}, "hole_density_of_states_mass_mₑ": 26, "effective_density_of_valence_states_at_300_K_per_cm3": 3.4e+21, "valence_top_at": "K", "distance_to_the_next_valence_band_eV": 0.0}, "ground_state": {"method": "r²SCAN+rVV10", "program": "dft", "energy_above_hull_meV_per_atom": 0, "magnetic_order": "none"}, "notes_on_the_results": {"notes": ["Holes, whose edge lies at K: 30.8 mₑ in the ab plane and 76 along c, with a harmonic mean of 38.4. Their density-of-states mass, with all bands and valleys, is 26.4 mₑ. At the edge's own wavevector, the next band lies 0.58 eV lower. Among the states within 0.1 eV of the edge, that vertical distance falls to zero.", "The remaining notes are on the crystal's structure and ground state.", "Learned potentials relaxed some other structures of this formula and put them higher, and DFT didn't calculate them, so one may still be lower."], "on_the_method": {"known_error": "We have no test on crystals of molecules or on bands as narrow as its holes', whose masses depend strongly on the functional, and whose real carriers often hop as small polarons."}}, "run_times": {"this_property": ["r²SCAN+rVV10 single point with band energies, 3 runs (10 atoms, 100 k-points): from 12 s (bands at 43 k-points) to 15 s (bands at 94 k-points) on 4 vCPUs (Intel Xeon), summing to 42 s.", "r²SCAN+rVV10 single point with band energies, 2 runs (10 atoms, 100 k-points, bands at 320 k-points): 8 to 9 s each on 16 vCPUs (Intel Xeon).", "BoltzTraP2, band interpolation and Boltzmann transport (10 atoms, 3 bands, 152 irreducible k-points): 6 s on 4 vCPUs (AMD EPYC).", "Together these used 7.7 vCPU-minutes."]}}